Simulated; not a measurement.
{"material": "amorphous Ga₀.₈Mg₀.₂O₁.₄ on Si", "family": "amorphous insulators on silicon, germanium and other cubic channels", "design": {"channel": "Si", "host": "Ga", "guest": "Mg", "share": 0.2, "nitrogen": 0}, "what": "one cell of amorphous Ga₀.₈Mg₀.₂O₁.₄", "formula": "Ga40Mg10O70", "method": "Quenched from the melt with the learned potential PET-MAD, which also gave the vibrations, and relaxed with its cell in r²SCAN (our DFT code). The gap with vibrations is from one snapshot, so its difference from the gap at rest is noisy. A gap is at Γ. It passes over one filled level for every 20 anions, and up to as many empty ones that are spread over fewer than ten atoms. The optical permittivity is from r²SCAN in VASP.", "check_against_measurements": {"summary": "This method failed its check, against internal photoemission from one group on 12 channels and photoemission from seven groups on silicon. Between channels, a change in the insulator's conduction edge over the channel's valence edge was 0.68 eV off (root mean square), where 0.5 was allowed and predicting no change gives 0.70. A change of insulator was 0.69 eV off for electrons, against 0.64, and 0.87 for holes, against 0.92. Without silica, both were about twice as far off as predicting no change. Against internal photoemission, the conduction edges of insulators other than silica lay 0.5 eV too low on silicon, on average, and 0.5 eV too high on germanium. Barriers for holes were 0.7 eV too high on average, and Al₂O₃'s and HfO₂'s on silicon 0.9 to 2.3 eV too high. Nine of the alloy channels weren't compared, SiGe among them. The channel's gap, which the barrier for electrons subtracts, is unchecked, as are the density, the permittivity and the bonds.", "properties": {}}, "caveats": ["By our own rule, a cell is partly crystallised if its cations' strongest Bragg peak is over half a perfect crystal's. Glassy ones have 0.15 to 0.4 of it, and some lie between.", "The hybrid's gaps of these glasses can miss those of real films by about 2 eV either way. Silica's is 9.9 eV against a measured 8.9 (Afanas'ev and Stesmans, 2000)."], "quench_ps": 14.4, "partly_crystallised": false, "density_g_cm3": 4.807, "optical_permittivity_zz": 3.402, "gap_ev": {"r2scan": 2.722, "hse06": 3.857, "dielectric_dependent_pbe0": 5.031, "dielectric_dependent_pbe0_with_vibrations": 4.73}, "cations": {"Ga": {"anions_around": 4.375, "median_bond_angstrom": 1.872}, "Mg": {"anions_around": 5.1, "median_bond_angstrom": 2.047}}, "largest_force_left_ev_angstrom": 0.019, "structure_from_learned_potential": {"lattice_angstrom": [[11.315, 0.0, 0.0], [0.0, 11.315, 0.0], [0.0, 0.0, 11.315]], "sites_fractional": [["Ga", 0.2126, 0.7327, 0.4881], ["O", 0.895, 0.6568, 0.8165], ["Ga", 0.8431, 0.0267, 0.3722], ["O", 0.6729, 0.3552, 0.5059], ["O", 0.0747, 0.0447, 0.1068], ["O", 0.224, 0.8482, 0.8975], ["O", 0.6596, 0.5912, 0.6924], ["Ga", 0.845, 0.6656, 0.15], ["O", 0.9099, 0.1792, 0.9299], ["Ga", 0.5764, 0.1337, 0.3119], ["O", 0.0575, 0.4978, 0.3168], ["Mg", 0.4001, 0.6248, 0.3677], ["O", 0.4841, 0.4268, 0.6071], ["O", 0.6865, 0.6371, 0.1714], ["Ga", 0.6482, 0.9491, 0.891], ["O", 0.5647, 0.1981, 0.6838], ["O", 0.2662, 0.437, 0.6717], ["O", 0.9525, 0.1339, 0.6737], ["O", 0.5055, 0.0262, 0.8784], ["O", 0.1552, 0.3567, 0.4681], ["O", 0.5165, 0.0526, 0.4363], ["O", 0.9565, 0.9208, 0.8604], ["O", 0.3451, 0.2118, 0.7639], ["O", 0.0602, 0.8394, 0.2528], ["O", 0.6082, 0.8486, 0.0374], ["Ga", 0.8994, 0.067, 0.8091], ["Ga", 0.0708, 0.5047, 0.029], ["O", 0.7981, 0.4353, 0.303], ["Ga", 0.2841, 0.7041, 0.8497], ["Ga", 0.6306, 0.5069, 0.5568], ["Ga", 0.5374, 0.274, 0.5412], ["Mg", 0.8041, 0.2974, 0.4041], ["Ga", 0.0829, 0.9788, 0.541], ["O", 0.0932, 0.298, 0.7579], ["Mg", 0.0415, 0.2883, 0.9237], ["O", 0.9384, 0.3258, 0.5063], ["Ga", 0.2141, 0.8962, 0.2855], ["Ga", 0.0718, 0.6642, 0.2761], ["O", 0.3903, 0.9686, 0.6427], ["O", 0.232, 0.7036, 0.3204], ["O", 0.7526, 0.0148, 0.0041], ["Ga", 0.8637, 0.7909, 0.8961], ["Ga", 0.4514, 0.0848, 0.7375], ["O", 0.275, 0.8677, 0.1348], ["Ga", 0.8253, 0.7383, 0.4394], ["O", 0.8041, 0.3466, 0.7517], ["O", 0.3335, 0.1291, 0.065], ["O", 0.1566, 0.0671, 0.8454], ["Ga", 0.7725, 0.1749, 0.0175], ["O", 0.9407, 0.2443, 0.277], ["Ga", 0.1936, 0.4086, 0.2926], ["O", 0.737, 0.0645, 0.7823], ["O", 0.2005, 0.4382, 0.9341], ["O", 0.6133, 0.8639, 0.2704], ["Ga", 0.1864, 0.1685, 0.7222], ["Ga", 0.1141, 0.9149, 0.803], ["Ga", 0.6834, 0.5426, 0.3065], ["Ga", 0.6851, 0.9552, 0.1486], ["Ga", 0.9716, 0.92, 0.1453], ["Ga", 0.4453, 0.4082, 0.2426], ["O", 0.3248, 0.4668, 0.3796], ["O", 0.7687, 0.3176, 0.0951], ["Ga", 0.1317, 0.4724, 0.7709], ["Ga", 0.3517, 0.4675, 0.0041], ["Ga", 0.3215, 0.1589, 0.2214], ["O", 0.9863, 0.4542, 0.8905], ["O", 0.1827, 0.2407, 0.2685], ["O", 0.1567, 0.6379, 0.7748], ["O", 0.8904, 0.7946, 0.0594], ["O", 0.7297, 0.1454, 0.375], ["O", 0.6329, 0.2423, 0.932], ["O", 0.5073, 0.4196, 0.0879], ["O", 0.1792, 0.1121, 0.5688], ["O", 0.2911, 0.0369, 0.3192], ["O", 0.1969, 0.8911, 0.4565], ["O", 0.4308, 0.7167, 0.7746], ["O", 0.3834, 0.2387, 0.512], ["O", 0.5958, 0.8243, 0.5939], ["Mg", 0.4969, 0.1367, 0.0157], ["Ga", 0.7167, 0.7455, 0.6702], ["O", 0.7172, 0.8166, 0.8222], ["Mg", 0.5504, 0.5905, 0.8292], ["Ga", 0.0546, 0.1912, 0.1745], ["Ga", 0.2873, 0.7063, 0.1269], ["O", 0.4315, 0.6774, 0.2055], ["O", 0.8398, 0.9859, 0.213], ["Mg", 0.6102, 0.9081, 0.4416], ["Mg", 0.0626, 0.2129, 0.4347], ["O", 0.1344, 0.6298, 0.1187], ["O", 0.2993, 0.4315, 0.1616], ["O", 0.7825, 0.8945, 0.4418], ["O", 0.859, 0.7292, 0.5958], ["O", 0.3453, 0.6351, 0.9875], ["O", 0.5989, 0.0974, 0.1548], ["O", 0.4526, 0.448, 0.8687], ["O", 0.6962, 0.6241, 0.4489], ["O", 0.9931, 0.0517, 0.4264], ["Ga", 0.6455, 0.3945, 0.0108], ["Ga", 0.0395, 0.4734, 0.4937], ["O", 0.0783, 0.8631, 0.6555], ["O", 0.9179, 0.5313, 0.1022], ["Mg", 0.3433, 0.0602, 0.4868], ["O", 0.455, 0.2464, 0.2738], ["Ga", 0.4411, 0.8082, 0.6403], ["O", 0.6967, 0.5157, 0.9187], ["Ga", 0.3076, 0.3845, 0.5203], ["Ga", 0.8968, 0.3846, 0.184], ["Ga", 0.9457, 0.3032, 0.6681], ["Ga", 0.696, 0.223, 0.776], ["O", 0.9995, 0.4837, 0.6579], ["O", 0.0402, 0.3364, 0.0916], ["O", 0.5345, 0.4999, 0.3427], ["O", 0.9013, 0.6839, 0.305], ["O", 0.0828, 0.6413, 0.5086], ["Ga", 0.8388, 0.502, 0.8361], ["Mg", 0.0093, 0.6785, 0.6719], ["O", 0.3714, 0.7165, 0.5202], ["Ga", 0.3958, 0.3705, 0.7433], ["Ga", 0.563, 0.753, 0.1608], ["Mg", 0.2346, 0.9926, 0.0118]]}, "structure_after_r2scan": {"lattice_angstrom": [[11.412, -0.111, -0.055], [-0.111, 10.814, -0.154], [-0.055, -0.154, 11.626]], "sites_fractional": [["Ga", 0.2062, 0.7434, 0.4927], ["O", 0.8942, 0.6533, 0.8102], ["Ga", 0.849, 0.0215, 0.3611], ["O", 0.6583, 0.3417, 0.5014], ["O", 0.0742, 0.0435, 0.0959], ["O", 0.2276, 0.8586, 0.8969], ["O", 0.6577, 0.5861, 0.6918], ["Ga", 0.8424, 0.6652, 0.1562], ["O", 0.9057, 0.1809, 0.9073], ["Ga", 0.582, 0.1307, 0.3029], ["O", 0.0614, 0.495, 0.3159], ["Mg", 0.3942, 0.6335, 0.3663], ["O", 0.4724, 0.4389, 0.6006], ["O", 0.6851, 0.6425, 0.1815], ["Ga", 0.6403, 0.9428, 0.8955], ["O", 0.5586, 0.2028, 0.6853], ["O", 0.2643, 0.4298, 0.677], ["O", 0.9452, 0.1139, 0.659], ["O", 0.5024, 0.0268, 0.8837], ["O", 0.1581, 0.3611, 0.4702], ["O", 0.5341, 0.0765, 0.4473], ["O", 0.9522, 0.9163, 0.8585], ["O", 0.3491, 0.2161, 0.7755], ["O", 0.0578, 0.8412, 0.2499], ["O", 0.6054, 0.8432, 0.042], ["Ga", 0.8901, 0.0566, 0.7944], ["Ga", 0.0714, 0.4964, 0.0301], ["O", 0.7932, 0.4285, 0.301], ["Ga", 0.2901, 0.7092, 0.8497], ["Ga", 0.6219, 0.4982, 0.5585], ["Ga", 0.5335, 0.2334, 0.5276], ["Mg", 0.7978, 0.299, 0.4097], ["Ga", 0.0621, 0.9921, 0.5567], ["O", 0.0854, 0.2947, 0.7538], ["Mg", 0.0554, 0.2686, 0.9186], ["O", 0.9372, 0.3243, 0.5034], ["Ga", 0.2128, 0.8922, 0.2916], ["Ga", 0.0699, 0.6625, 0.2719], ["O", 0.3908, 0.9705, 0.6431], ["O", 0.2266, 0.711, 0.3288], ["O", 0.7531, 0.0116, 0.9998], ["Ga", 0.8569, 0.7845, 0.8983], ["Ga", 0.451, 0.0856, 0.746], ["O", 0.2663, 0.8718, 0.138], ["Ga", 0.8318, 0.7334, 0.4469], ["O", 0.8061, 0.3438, 0.7415], ["O", 0.3363, 0.134, 0.0743], ["O", 0.149, 0.0848, 0.8526], ["Ga", 0.7793, 0.178, 0.0008], ["O", 0.9492, 0.2421, 0.2731], ["Ga", 0.2013, 0.4128, 0.2953], ["O", 0.7281, 0.0538, 0.7769], ["O", 0.2025, 0.4265, 0.934], ["O", 0.6055, 0.8867, 0.2728], ["Ga", 0.196, 0.1768, 0.7263], ["Ga", 0.1114, 0.9215, 0.8102], ["Ga", 0.6845, 0.5434, 0.3118], ["Ga", 0.6874, 0.9614, 0.1432], ["Ga", 0.9742, 0.9162, 0.1382], ["Ga", 0.4489, 0.4093, 0.2338], ["O", 0.3283, 0.4679, 0.3829], ["O", 0.773, 0.3183, 0.0901], ["Ga", 0.132, 0.4701, 0.7729], ["Ga", 0.3528, 0.4614, 0.9988], ["Ga", 0.3287, 0.1529, 0.229], ["O", 0.9902, 0.4516, 0.893], ["O", 0.1886, 0.2361, 0.2706], ["O", 0.1593, 0.6414, 0.7788], ["O", 0.8913, 0.7861, 0.0554], ["O", 0.7359, 0.1406, 0.3583], ["O", 0.6397, 0.2436, 0.9234], ["O", 0.5065, 0.3953, 0.0795], ["O", 0.1741, 0.1186, 0.5794], ["O", 0.3109, 0.0267, 0.3261], ["O", 0.1841, 0.9059, 0.4631], ["O", 0.4345, 0.7229, 0.776], ["O", 0.3739, 0.232, 0.5203], ["O", 0.5973, 0.8265, 0.5936], ["Mg", 0.4955, 0.1534, 0.0175], ["Ga", 0.7165, 0.7449, 0.6693], ["O", 0.7069, 0.8027, 0.828], ["Mg", 0.5625, 0.6024, 0.8328], ["Ga", 0.0629, 0.192, 0.1724], ["Ga", 0.2871, 0.707, 0.1202], ["O", 0.4241, 0.6841, 0.2069], ["O", 0.8419, 0.9765, 0.2062], ["Mg", 0.6182, 0.9177, 0.4478], ["Mg", 0.0605, 0.2185, 0.4224], ["O", 0.1372, 0.6264, 0.1207], ["O", 0.3044, 0.4362, 0.1612], ["O", 0.7848, 0.8926, 0.4376], ["O", 0.8599, 0.7394, 0.6014], ["O", 0.3457, 0.6376, 0.985], ["O", 0.5978, 0.1042, 0.1477], ["O", 0.458, 0.4557, 0.8679], ["O", 0.7026, 0.6151, 0.4574], ["O", 0.9926, 0.0516, 0.4247], ["Ga", 0.6498, 0.3976, 0.0096], ["Ga", 0.0433, 0.4754, 0.4987], ["O", 0.0797, 0.868, 0.6633], ["O", 0.9215, 0.5294, 0.11], ["Mg", 0.32, 0.0536, 0.4976], ["O", 0.4595, 0.2473, 0.2829], ["Ga", 0.4437, 0.8066, 0.6403], ["O", 0.7052, 0.5201, 0.9204], ["Ga", 0.313, 0.3892, 0.5236], ["Ga", 0.8971, 0.3806, 0.1878], ["Ga", 0.947, 0.2978, 0.661], ["Ga", 0.6935, 0.221, 0.7702], ["O", 0.0026, 0.4835, 0.6588], ["O", 0.0416, 0.3284, 0.0841], ["O", 0.5322, 0.5117, 0.3315], ["O", 0.9004, 0.682, 0.309], ["O", 0.0763, 0.6474, 0.5134], ["Ga", 0.844, 0.4939, 0.8364], ["Mg", 0.009, 0.6818, 0.6765], ["O", 0.3646, 0.7222, 0.5207], ["Ga", 0.4043, 0.379, 0.7378], ["Ga", 0.5593, 0.7588, 0.1698], ["Mg", 0.2357, 0.9951, 0.0176]]}, "run_times": ["r²SCAN and HSE06 on the channel's crystal in our DFT code (8 atoms): 26 s on 16 vCPUs (Intel Xeon).", "melt, quench and vibrations of the glass with PET-MAD, 6 runs (120 atoms): 1,311 to 3,586 s each on 4 vCPUs (AMD EPYC, Intel Xeon).", "r²SCAN relaxation of the glass in our DFT code, 6 runs (120 atoms): 123 to 498 s each on 16 vCPUs (AMD EPYC, Intel Xeon).", "levels of the glass in our DFT code, once with HSE06 and twice with dielectric-dependent PBE0, 6 runs (120 atoms): 364 to 600 s each on 16 vCPUs (AMD EPYC).", "melt and quench of the insulator on the channel with PET-MAD, 10 runs (236 atoms): 533 to 1,902 s each on 16 vCPUs (AMD EPYC, Intel Xeon).", "r²SCAN relaxation of the stack in our DFT code, 10 runs (236 atoms): 126 to 363 s each on 16 vCPUs (AMD EPYC, Intel Xeon)."]}